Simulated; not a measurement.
{"formula": "AgInCr2O8·2H2O", "space_group": "P-1", "property": "spin–orbit splittings at the band edges", "method": {"name": "r²SCAN with spin–orbit coupling", "program": "dft", "known_error": "In our tests on 11 semiconductors with no atom heavier than tellurium, r²SCAN's split-off energies were typically 5% under the measured ones (in Carrier and Wei, arXiv:cond-mat/0403409), while its gaps are usually too narrow, and its spin splittings have had only one test against measurement (Sakano et al., arXiv:1205.3005)."}, "notes": ["The bands, and so the gap, were made self-consistent with spin–orbit coupling, with no atom moved.", "The crystal has an inversion, which with time reversal keeps every level twofold, so no band's spins are split.", "Coordinates of k are in the reciprocal axes of the conventional cell.", "The remaining notes are on the crystal's structure and ground state.", "The gap in r²SCAN is typically 20 to 30% too narrow, by our tests."], "values": {"r²SCAN_gap_without_the_coupling_eV": 1.62, "r²SCAN_gap_with_the_coupling_eV": 1.59, "valence_top_at": "zone-boundary point k = (0.5, 0, 0)", "conduction_bottom_at": "zone-boundary point k = (0.5, 0, 0)", "valence_spin_splitting_meV": 0, "valence_spin_splitting_coefficient_α_eV_Å": 0, "conduction_spin_splitting_meV": 0, "conduction_spin_splitting_coefficient_α_eV_Å": 0}, "structure": {"cell": {"a": 5.628, "b": 6.046, "c": 7.355, "alpha": 111.15, "beta": 89.72, "gamma": 117.82}, "sites": [["Ag", "1a", 0, 0, 0], ["In", "1b", 0, 0, 0.5], ["Cr", "2i", 0.4018, 0.7681, 0.1833], ["O", "2i", 0.1949, 0.4268, 0.5644], ["O", "2i", 0.251, 0.0749, 0.7584], ["O", "2i", 0.2692, 0.49, 0.2211], ["O", "2i", 0.2947, 0.978, 0.3217], ["O", "2i", 0.3126, 0.6954, 0.9539], ["H", "2i", 0.2528, 0.4965, 0.4612], ["H", "2i", 0.2744, 0.5668, 0.7005]], "relaxed_in": "r²SCAN", "starting_structure": "a calculated one from the Open Quantum Materials Database"}, "ground_state": {"method": "r²SCAN", "program": "dft", "energy_above_hull_meV_per_atom": 0, "magnetic_order": "none"}, "notes_on_the_results": {"notes": ["Without the coupling, neither edge is a threefold level that lies clear of the other bands, so no split-off energy is given."]}, "run_times": {"this_property": ["r²SCAN+SOC single point with band energies (18 atoms, 48 k-points, with a search for the band edges over many further k-points): 10 s on 16 vCPUs (AMD EPYC)."]}}